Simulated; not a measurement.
{"formula": "CaAgSn", "space_group": "P-6m2", "property": "optical response and colour of a metal", "method": {"name": "r²SCAN", "program": "dft", "known_error": "In our tests on 21 metals, its reflectance near 633 nm missed the measured one by 4 percentage points in the median, but by 19 to 28 in copper, TiN and AuAl₂, and in an earlier test by 38 in VN."}, "notes": ["The spectrum is that of independent particles, without local fields or spin–orbit coupling. The free electrons' damping isn't calculated, but taken as 0.1 eV. The transitions between bands are smeared by 0.1 eV, and their lifetimes, which would smooth peaks and dips, are left out.", "A reflectance is a flat surface's at normal incidence, and the colour is that of its mirror reflection in daylight. They and ε are means over polarisations. The film is free-standing and has that mean ε, and the sunlight is AM1.5G. The sphere is far smaller than the wavelength, and a value for a range is a mean over photon energy. The dip is the lowest clear local minimum from 390 to 750 nm, and its place is only rough.", "r²SCAN puts the filled d bands of Ag too high, so any transitions from them begin too low, in a true metal by some tenths of an eV.", "The lowest plasmon is taken as the first energy at which ε₁ rises through zero with an ε₂ under 2, or under 5 if that zero is sharp. The strongest peak of energy loss can lie far higher."], "caution": "The crystal's structure or ground state is in some doubt; see the notes after the results.", "structure": {"cell": {"a": 4.833, "c": 3.645}, "sites": [["Ca", "1a", 0, 0, 0], ["Ag", "1d", "1/3", "2/3", 0.5], ["Sn", "1f", "2/3", "1/3", 0.5]], "relaxed_in": "r²SCAN", "starting_structure": "a calculated one from the Alexandria database"}, "values": {"unscreened_plasma_energy_of_free_electrons_eV": 4.73, "least_unscreened_plasma_energy_over_polarisations_eV": 3.14, "polarisation_of_plasmon_and_onset": "along c", "lowest_plasmon_eV": 1.96, "interband_onset_eV": 1.15, "width_of_clear_window_above_plasmon_eV": 0.0, "reflectance_percent": {"450 nm": 57, "550 nm": 49, "633 nm": 47, "650 nm": 48}, "permittivity_at_633_nm": {"ε1": 20, "ε2": 23}, "dip_in_reflectance": {"wavelength_nm": 630, "reflectance_percent": 47}, "interband_ε2": {"0.5 eV": 14, "0.75 eV": 5.4, "1 eV": 0.66, "1.25 eV": 3.5, "1.5 eV": 4.3, "2 eV": 26, "3 eV": 13, "5 eV": 5.2}, "colour_CIELAB": {"L*": 76, "a*": -1, "b*": -6, "C*": 6}, "sunlight_absorbed_by_an_opaque_piece_percent": 45, "daylight_through_a_10_nm_film_percent": 18, "width_of_hyperbolic_range_eV": 0.93, "absorption_of_a_small_sphere_in_water_um2_per_um3": {"400 to 700 nm": 16, "700 to 1350 nm": 4.3}, "mean_interband_ε2_from_800_to_2500_nm": 4.8}, "ground_state": {"method": "r²SCAN", "program": "dft", "energy_above_hull_meV_per_atom": 14, "magnetic_order": "none"}, "notes_on_the_results": {"notes": ["The free electrons' plasma energy is 4.73 eV (3.1 across c and 6.9 along c). The plasmon is given for light polarised along c, where the crystal conducts best. With the transitions between bands, the lowest plasmon lies at 1.96 eV, where that polarisation's ε₁ rises through zero and ε₂, with the free electrons' part, is 3.2. With such a loss a zero counts only if its width is under a fifth of its energy, and this one's width is 0.32 eV. By axis, the lowest plasmons are: 0.89 eV across c and 1.96 eV along c.", "Up to 8 eV, the mean ε₂ of the transitions between bands has local peaks of 14 at 0.5 eV and 25 at 2.2 eV. For light polarised along c, the ε₂ of the transitions between bands first reaches 1 at 1.15 eV. It is over 1 at the plasmon, so no clear window, in which it would stay under 1, opens there.", "At 633 nm, by axis, ε is 29 + 33i across c and 0.07 + 3.2i along c. Depending on the polarisation, it reflects 58% across c and 24% along c, a contrast of 33 points by the unrounded values.", "Between 0.5 and 5 eV, a small sphere of it in water absorbs with its most prominent peak at 1.82 eV, where its cross-section for each volume is 31 μm² per μm³ and ε is −3.4 + 2.2i for the polarisation that absorbs most. By 5 eV that cross-section has risen further, to 89. The sphere's plasmon needs ε₁ near −3.5 and a small ε₂.", "From 0.93 eV to 1.86 eV the crystal is hyperbolic: ε₁ is negative for one polarisation and positive for another, and in both larger in size than ε₂. The loss matters least at 1.04 eV, where ε is 8.5 + 2.1i across c and −34 + 4.6i along c. Its lower end is set by the positive ε₁, and just beyond it ε is 1.7 + 2.3i across c. Its upper end is set by the negative ε₁, and just beyond it ε is −2.1 + 2.4i along c.", "The remaining notes are on the crystal's structure and ground state.", "The crystal lies 14 meV per atom above another structure of this formula, one built by analogy with a form of CaCuSn, in space group Imm2."]}, "run_times": {"this_property": ["r²SCAN single point with independent-particle optics (3 atoms, 972 k-points, 49 bands, k·p interpolation between the k-points): 54 s on 4 vCPUs (Intel Xeon)."]}}